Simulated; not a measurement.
{"formula": "ScAsO3", "space_group": "C2/c", "property": "phonon spectrum", "method": {"name": "harmonic phonons by finite displacements in r²SCAN", "program": "The DFT code for the forces and phonopy 4.13 for the interpolation, with our own scripts for the force constants and sums", "known_error": "In our tests of r²SCAN on insulators without moments, the highest optical frequency at Γ, without any longitudinal shift, was typically 1.3% from the measured one (91 crystals) and the entropy at 298 K 1.2% (62), with nine in ten within about 6 and 4%, but one soft polar mode was 30% too low."}, "notes": ["The force constants are from frozen waves at 6 distinct wavevectors, on a superlattice that is at least 11 Å across.", "The LO–TO splitting is from Born charges and ε∞ found by perturbation theory with r²SCAN.", "The optical frequencies at Γ are without the shift of the longitudinal modes.", "The sums over the modes are given whether or not the crystal survives to each temperature, and leave out anharmonicity and thermal expansion.", "An instability between the calculated wavevectors could be missed, as could a weak one to a uniform strain.", "The Debye temperature is that of a Debye spectrum with the same mean frequency, and can lie far from the usual one, which rests on the sound waves.", "The dispersion's lines are in the reciprocal axes of the conventional cell, and run from Γ up to the wave that doubles the primitive cell. A point with * is interpolated, which is least sure for the lowest branches, and can make a real mode imaginary. At ζ = 0 the longitudinal modes have their shift for that direction.", "Wavevectors q are in the reciprocal axes of the conventional cell.", "The remaining notes are on the crystal's structure and ground state.", "The gap in r²SCAN is typically 20 to 30% too narrow, by our tests."], "caution": "The crystal's structure or ground state is in some doubt; see the notes after the results.", "structure": {"cell": {"a": 9.754, "b": 5.909, "c": 9.91, "beta": 106.75}, "sites": [["Sc", "4c", 0.25, 0.25, 0], ["Sc", "4e", 0, 0.2393, 0.25], ["As", "8f", 0.1546, 0.3842, 0.656], ["O", "8f", 0.089, 0.334, 0.0922], ["O", "8f", 0.1563, 0.4682, 0.8297], ["O", "8f", 0.1682, 0.0322, 0.3554]], "relaxed_in": "r²SCAN", "starting_structure": "a guess, made by putting other elements into another crystal's structure, and relaxing or resizing it with learned potentials"}, "values": {"has_imaginary_modes": false, "highest_frequency_cm-1": 757, "optical_frequencies_at_gamma_cm-1": [85, 105, 114, 119, 121, 139, 148, 149, 155, 170, 181, 191, 191, 214, 223, 226, 233, 248, 256, 273, 277, 277, 281, 288, 289, 304, 315, 329, 339, 342, 371, 380, 383, 409, 412, 425, 427, 443, 463, 482, 484, 500, 504, 505, 521, 531, 549, 563, 585, 589, 615, 666, 674, 684, 693, 693, 756], "highest_longitudinal_frequency_at_gamma_cm-1": 757, "frequencies_at_zone_boundary_cm-1": {"q = (0, 0, 1/2)": [55, 55, 68, 68, 108, 108, 121, 121, 132, 132, 151, 151, 176, 176, 189, 189, 223, 223, 231, 231, 248, 248, 269, 269, 281, 281, 299, 299, 320, 320, 351, 351, 360, 360, 384, 384, 411, 411, 427, 427, 453, 453, 487, 487, 502, 502, 519, 519, 555, 555, 587, 587, 620, 620, 678, 678, 687, 687, 757, 757], "q = (1/2, 1/2, 1/2)": [70, 82, 88, 90, 105, 114, 120, 135, 142, 151, 155, 162, 175, 186, 190, 206, 212, 224, 225, 239, 240, 257, 260, 267, 274, 276, 285, 286, 287, 322, 325, 343, 348, 375, 385, 387, 392, 411, 422, 438, 474, 483, 488, 494, 506, 515, 529, 549, 549, 568, 573, 577, 582, 667, 669, 679, 696, 699, 706, 722], "q = (1, 0, 0)": [75, 78, 81, 94, 119, 122, 130, 132, 139, 150, 160, 166, 180, 184, 184, 198, 212, 212, 216, 223, 231, 249, 262, 267, 284, 295, 297, 298, 316, 327, 338, 348, 360, 363, 379, 393, 398, 407, 423, 426, 451, 457, 497, 502, 511, 514, 537, 543, 558, 571, 585, 590, 615, 640, 662, 667, 703, 709, 709, 718], "q = (1/2, 1/2, 0)": [75, 89, 89, 104, 107, 116, 120, 127, 142, 153, 155, 160, 166, 170, 191, 206, 219, 220, 229, 232, 247, 252, 262, 268, 272, 276, 283, 284, 298, 311, 338, 339, 356, 372, 378, 397, 400, 404, 423, 442, 480, 485, 487, 495, 506, 515, 526, 533, 557, 563, 567, 580, 624, 645, 663, 664, 682, 706, 718, 724], "q = (1, 0, 1/2)": [81, 81, 103, 103, 110, 110, 123, 123, 150, 150, 164, 164, 169, 169, 199, 199, 217, 217, 221, 221, 254, 254, 258, 258, 281, 281, 287, 287, 325, 325, 345, 345, 366, 366, 384, 384, 407, 407, 424, 424, 453, 453, 494, 494, 522, 522, 540, 540, 559, 559, 588, 588, 621, 621, 682, 682, 696, 696, 714, 714]}, "dispersion_cm-1": {"(ζ, 0, 0)": {"ζ = 0": [0, 0, 0, 85, 105, 114, 120, 121, 139, 148, 151, 155, 170, 181, 191, 193, 214, 223, 227, 248, 253, 256, 273, 277, 278, 281, 288, 304, 309, 329, 330, 339, 342, 372, 380, 383, 409, 424, 425, 427, 443, 463, 482, 499, 504, 505, 515, 531, 549, 563, 585, 585, 615, 649, 666, 674, 693, 693, 725, 756], "ζ = 1/2*": [53, 59, 93, 98, 101, 108, 119, 126, 143, 143, 152, 161, 172, 177, 194, 197, 202, 220, 233, 237, 255, 256, 262, 262, 279, 285, 292, 294, 312, 325, 337, 344, 358, 359, 392, 395, 398, 402, 423, 430, 451, 461, 498, 503, 509, 513, 523, 539, 545, 559, 585, 588, 618, 642, 666, 673, 695, 702, 718, 741], "ζ = 1": [75, 78, 81, 94, 119, 122, 130, 132, 139, 150, 160, 166, 180, 184, 184, 198, 212, 212, 216, 223, 231, 249, 262, 267, 284, 295, 297, 298, 316, 327, 338, 348, 360, 363, 379, 393, 398, 407, 423, 426, 451, 457, 497, 502, 511, 514, 537, 543, 558, 571, 585, 590, 615, 640, 662, 667, 703, 709, 709, 718]}, "(0, ζ, 0)": {"ζ = 0": [0, 0, 0, 85, 105, 114, 119, 124, 139, 148, 149, 157, 170, 181, 191, 191, 214, 223, 226, 233, 248, 273, 273, 277, 279, 281, 288, 289, 305, 315, 329, 342, 353, 371, 380, 390, 412, 424, 425, 427, 463, 482, 484, 492, 500, 504, 521, 531, 549, 555, 585, 589, 615, 632, 673, 674, 684, 693, 702, 756], "ζ = 1/2*": [68, 79, 107, 108, 110, 115, 120, 125, 141, 150, 158, 159, 162, 173, 182, 201, 212, 215, 230, 234, 251, 258, 260, 267, 269, 278, 279, 294, 301, 318, 332, 348, 348, 363, 382, 397, 408, 412, 418, 432, 475, 492, 493, 496, 508, 508, 527, 541, 549, 568, 574, 578, 625, 642, 643, 674, 691, 693, 714, 729], "ζ = 1": [75, 78, 81, 94, 119, 122, 130, 132, 139, 150, 160, 166, 180, 184, 184, 198, 212, 212, 216, 223, 231, 249, 262, 267, 284, 295, 297, 298, 316, 327, 338, 348, 360, 363, 379, 393, 398, 407, 423, 426, 451, 457, 497, 502, 511, 514, 537, 543, 558, 571, 585, 590, 615, 640, 662, 667, 703, 709, 709, 718]}, "(0, 0, ζ)": {"ζ = 0": [0, 0, 0, 85, 105, 114, 121, 126, 139, 148, 149, 155, 170, 181, 191, 191, 214, 223, 226, 234, 248, 256, 273, 277, 281, 288, 289, 304, 306, 329, 339, 342, 355, 378, 380, 383, 409, 422, 425, 427, 443, 463, 482, 492, 500, 504, 505, 531, 549, 563, 585, 588, 615, 625, 666, 674, 693, 693, 756, 757], "ζ = 1/4*": [30, 32, 58, 79, 90, 119, 124, 125, 137, 138, 150, 155, 173, 178, 189, 191, 220, 221, 226, 235, 245, 257, 266, 276, 279, 284, 293, 304, 312, 327, 342, 349, 355, 371, 383, 384, 409, 417, 427, 427, 446, 460, 484, 491, 500, 505, 510, 528, 550, 560, 585, 588, 616, 623, 670, 677, 690, 691, 756, 757], "ζ = 1/2": [55, 55, 68, 68, 108, 108, 121, 121, 132, 132, 151, 151, 176, 176, 189, 189, 223, 223, 231, 231, 248, 248, 269, 269, 281, 281, 299, 299, 320, 320, 351, 351, 360, 360, 384, 384, 411, 411, 427, 427, 453, 453, 487, 487, 502, 502, 519, 519, 555, 555, 587, 587, 620, 620, 678, 678, 687, 687, 757, 757]}}, "density_of_states": {"bin_width_cm-1": 40, "percent_of_modes": [0, 3, 8, 8, 7, 7, 9, 7, 6, 6, 6, 3, 7, 5, 5, 2, 4, 5, 2]}, "mean_frequency_cm-1": 356, "mean_frequency_by_element_cm-1": {"Sc": 267, "As": 231, "O": 428}, "debye_temperature_of_the_mean_frequency_K": 684, "widest_gap_cm-1": 0, "zero_point_energy_meV_per_atom": 66.3, "vibrational_free_energy_meV_per_atom": {"50 K": 66, "100 K": 65, "200 K": 56, "298 K": 40, "600 K": -46, "1000 K": -214}, "vibrational_entropy_J_per_K_mol_atoms": {"50 K": 1.1, "100 K": 4.5, "200 K": 12.3, "298 K": 19.2, "600 K": 34.2, "1000 K": 46.3}, "isochoric_heat_capacity_J_per_K_mol_atoms": {"50 K": 2.7, "100 K": 7.6, "200 K": 15.1, "298 K": 19.1, "600 K": 23.1, "1000 K": 24.3}, "isochoric_specific_heat_at_298_K_J_per_g_K": 0.569, "mean_on_site_force_constant_N_per_m": {"Sc": 230, "As": 367, "O": 203}, "rms_displacement_along_one_axis_at_298_K_Å": {"Sc": 0.078, "As": 0.079, "O": 0.089}, "rms_displacement_along_one_axis_at_0_K_Å": {"Sc": 0.043, "As": 0.039, "O": 0.057}, "rms_displacement_by_axis_at_298_K_Å": {"Sc": {"a": 0.076, "b": 0.082, "c": 0.071}, "As": {"a": 0.082, "b": 0.074, "c": 0.079}, "O": {"a": 0.088, "b": 0.091, "c": 0.085}}}, "ground_state": {"method": "r²SCAN", "program": "dft", "energy_above_hull_meV_per_atom": 34, "magnetic_order": "none"}, "notes_on_the_results": {"notes": ["The zone's boundary is listed only where a wave doubles the cell. The softest mode there has 51% of its kinetic energy on As, 30% on O and 19% on Sc.", "The spectrum has no gap wider than 6 cm⁻¹.", "The remaining notes are on the crystal's structure and ground state.", "Another structure of this formula, one from Alexandria in space group R3m, lies 5 meV per atom below the crystal."]}, "run_times": {"this_property": ["r²SCAN single point, 35 runs (20 atoms, 32 k-points): 9 to 25 s each on 4 vCPUs, summing to 10 min.", "r²SCAN single point, 111 runs (40 atoms, 16 k-points): 9 to 45 s each on 16 vCPUs, summing to 33 min.", "r²SCAN DFPT permittivity and Born charges with their ground state (20 atoms, 32 k-points, further k-points of its own for the field's response): 38 s on 16 vCPUs (Intel Xeon).", "phonopy, phonon spectrum and thermal properties from given force constants (20 atoms): 8 s on 4 vCPUs (AMD EPYC).", "phonopy, phonon density of states from given force constants (20 atoms): 3 s on 4 vCPUs (AMD EPYC).", "phonopy, phonon dispersion from given force constants (20 atoms): 2 s on 4 vCPUs (AMD EPYC).", "Together these used 9.7 vCPU-hours."]}}